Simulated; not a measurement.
{"formula": "CsSnCl3", "space_group": "Pm-3m", "property": "relaxed structure and ground state", "method": {"name": "LDA", "program": "dft", "in_general": "The crystal is relaxed with density functional theory in a plane-wave PAW code, using LDA, the local density approximation, with spin. DFT starts from a learned potential's guess (PET-MAD or PET-OMat) where that lies near the starting structure, and from the starting structure too where the guess goes far. A few collinear magnetic orders are tried wherever a moment survives, and the relaxation keeps the starting symmetry unless such an order lowers it. All this is at 0 K, for perfectly ordered crystals, without zero-point energy, spin–orbit coupling, a Hubbard U or long-range dispersion forces.", "caveats": ["Its PAW files were made for PBE, and in tests two programs' LDA formation energies typically differed by 0.01 eV per atom, and by 0.02 in oxides."]}, "structure": {"cell": {"a": 5.417}, "sites": [["Cs", "1a", 0, 0, 0], ["Sn", "1b", 0.5, 0.5, 0.5], ["Cl", "3c", 0, 0.5, 0.5]], "relaxed_in": "LDA", "starting_structure": "a calculated one from the Materials Project", "before_relaxation": {"space_group": "Pm-3m", "cell": {"a": 5.565}, "sites": [["Cs", "1a", 0, 0, 0], ["Sn", "1b", 0.5, 0.5, 0.5], ["Cl", "3c", 0, 0.5, 0.5]]}}, "values": {"volume_Å3_per_atom": 31.79, "density_g_per_cm3": 3.74, "formation_energy_eV_per_atom": -1.609, "band_gap_eV": 0.24, "least_direct_gap_eV": 0.24, "magnetic_order": "none"}, "notes_on_the_results": {"notes": ["Relaxed CsSnCl₃: space group Pm-3m, 5 atoms in the primitive cell, 31.79 Å³ per atom, 3.74 g/cm³", "Neighbours: Cs has 12 Cl at 3.83 Å [CsCl₁₂ cuboctahedron]. Sn has 6 Cl at 2.71 Å [SnCl₆ octahedron]. Cl has 2 Sn at 2.71 Å (180° apart) and 4 Cs at 3.83 Å.", "Formation energy: −1.609 eV per atom, from bcc Cs (space group Im-3m), white Sn (space group I4_1/amd; LDA puts this form 18 meV per atom lower than grey Sn) and Cl₂ molecules.", "Magnetism: no moments survive from a start with parallel spins.", "Band gap (LDA): 0.24 eV, direct, at R."]}, "run_times": {"this_calculation": ["LDA single point, 2 runs (5 atoms): 6 s (54 k-points, spin-polarised) and 7 s (256 k-points) on 4 vCPUs (Intel Xeon).", "LDA relaxation (5 atoms, 108 k-points, 4 steps): 7 s on 4 vCPUs (Intel Xeon).", "LDA single point with band energies, 3 runs (5 atoms, 128 k-points): from 6 s (bands at 2 k-points) to 9 s (bands at 48 k-points) on 4 vCPUs (Intel Xeon), summing to 22 s.", "Together these used 2.8 vCPU-minutes."]}}